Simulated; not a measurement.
{"formula": "SrCo2As2", "space_group": "I4/mmm", "property": "vacancy", "of": {"defect": "As vacancy", "charge": 0}, "method": {"name": "r²SCAN supercell, relaxed in a fixed cell", "program": "dft", "known_error": "In 25 pure metals the vacancy's energy was 0.3 eV from the measured one on average and up to 1.1 eV off; no alloy or metallic compound was checked, and of magnetic compounds only two oxides, whose O vacancies were 0.3 and 0.9 eV too high."}, "notes": ["It is in an antiferromagnetic supercell of 60 atoms that repeats every 11.3 Å.", "In the compound the chemical potential of As is at most its element's, and wherever it is lower, the vacancy costs less by as much.", "The remaining notes are on the crystal's structure and ground state.", "r²SCAN can give a metal moments that are too large, or that the real one lacks, and can choose the wrong order."], "caution": "The crystal's structure or ground state is in some doubt; see the notes after the results.", "values": {"formation_energy_with_its_atom_put_in_its_element_eV": 3.24, "the_same_with_no_atom_moved_eV": 3.39, "element_as": "black As (space group Cmce, not its usual form)", "change_of_net_moment_muB": 0.0}, "structure": {"cell": {"a": 3.934, "c": 11.779}, "sites": [["Sr", "2a", 0, 0, 0], ["Co", "4d", 0, 0.5, 0.25], ["As", "4e", 0, 0, 0.3543]], "relaxed_in": "r²SCAN", "starting_structure": "a calculated one from the Materials Project"}, "ground_state": {"method": "r²SCAN", "program": "dft", "energy_above_hull_meV_per_atom": 0, "magnetic_order": "antiferromagnetic"}, "notes_on_the_results": {"notes": ["Relaxing moves the nearest atoms: 4 Co by 0.03 Å outwards.", "A learned potential (PET-OMat) gave DFT its first guess, and found no other low minimum by pushing the atoms around this vacancy.", "The remaining notes are on the crystal's structure and ground state.", "In its magnetic order, a distortion strains the crystal by up to 1.5%, which is averaged out in the structure that is given."]}, "run_times": {"this_property": ["The learned potential PET-OMat, relaxations of a supercell with a vacancy (59 atoms, 1 defect position): 22 s on 16 vCPUs (Intel Xeon).", "r²SCAN relaxation in a fixed cell, 2 runs (16 k-points, spin-polarised): 87 s (60 atoms, 4 steps) and 2.7 min (59 atoms, 5 steps) on 16 vCPUs.", "r²SCAN single point, 3 runs (spin-polarised): from 21 s (10 atoms, 750 k-points) to 11 min (59 atoms, 5×5×5 k-mesh) on 16 vCPUs (Intel Xeon), summing to 14 min.", "r²SCAN single point (10 atoms, 96 k-points, spin-polarised): 20 s on 4 vCPUs (Intel Xeon).", "Together these used 4.9 vCPU-hours.", "Its runs, timed or not, include those on the perfect crystal, but not any shared ones behind its element's energy."]}}